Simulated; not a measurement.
{"formula": "CsSrAlSe3", "space_group": "Cmcm", "property": "effective masses", "method": {"name": "r²SCAN+rVV10 without spin–orbit coupling or phonons, as the bare bands' conductivity masses, averaged over each edge's carriers at 300 K", "program": "The DFT code and BoltzTraP2 26.3.1", "known_error": "In our tests against HSE06 with spin–orbit coupling, r²SCAN's mean masses were 8% off for the electrons of 12 semiconductors and 13% off for the holes of nine, which were mostly too light."}, "notes": ["A carrier's mass is the harmonic mean over directions.", "The distance to the next band is the least at one k-point, among the states within 0.1 eV of the edge.", "The remaining notes are on the crystal's structure and ground state.", "The gap in r²SCAN+rVV10 is typically 20 to 30% too narrow, by our tests."], "values": {"electron_mass_mₑ": 0.38, "electron_masses_by_direction_mₑ": {"along a": 0.2, "along c": 0.54, "along b": 0.99}, "electron_density_of_states_mass_mₑ": 0.43, "effective_density_of_conduction_states_at_300_K_per_cm3": 7.2e+18, "conduction_bottom_at": "Γ", "distance_to_the_next_conduction_band_eV": 0.29, "hole_mass_mₑ": 1.1, "hole_masses_by_direction_mₑ": {"along a": 0.4, "along b": 7.8, "along c": 8.8}, "hole_density_of_states_mass_mₑ": 2.4, "effective_density_of_valence_states_at_300_K_per_cm3": 9.4e+19, "valence_top_at": "Γ", "distance_to_the_next_valence_band_eV": 0.0}, "structure": {"cell": {"a": 4.208, "b": 15.923, "c": 11.954}, "sites": [["Cs", "4c", 0, 0.266, 0.25], ["Sr", "4a", 0, 0, 0], ["Al", "4c", 0, 0.5495, 0.25], ["Se", "4c", 0, 0.9558, 0.25], ["Se", "8f", 0, 0.3744, 0.5827]], "relaxed_in": "r²SCAN+rVV10", "starting_structure": "a calculated one from the Open Quantum Materials Database"}, "ground_state": {"method": "r²SCAN+rVV10", "program": "dft", "energy_above_hull_meV_per_atom": 77, "magnetic_order": "none"}, "run_times": {"this_property": ["r²SCAN+rVV10 single point with band energies, 6 runs (12 atoms, 24 k-points): from 5 s (bands at 34 k-points) to 34 s (bands at 320 k-points) on 16 vCPUs, summing to 2.0 min.", "BoltzTraP2, band interpolation and Boltzmann transport (12 atoms, 6 bands, 564 irreducible k-points): 16 s on 4 vCPUs (AMD EPYC).", "Together these used 33 vCPU-minutes."]}}